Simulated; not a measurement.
{"formula": "C6H12CaO12Zn", "space_group": "C2/c", "property": "one free layer's structure and bands, and the energy to peel it off the crystal", "method": {"name": "r²SCAN+rVV10, with HSE06 for the gap that is marked so", "program": "dft", "known_error": "In our tests its exfoliation energies lay within the wide scatter of measurements for three crystals and 35% under the one measurement for a fourth, the gaps of 11 monolayers were on average a fifth narrower than tunnelling spectra give on a substrate (which itself narrows them), and the ionisation energies of three dichalcogenides were within 0.15 eV of the usual values on a substrate, so that with the narrow gaps their affinities came out 0.4 to 0.6 eV too large, while wide-gap BN's ionisation energy was 1.5 eV too small. Those tests were all without HSE06."}, "notes": ["Energies are for each Å² that the layer has in the crystal.", "The layers touch through hydrogen atoms and may be held by hydrogen bonds, which hold none of the crystals in our tests.", "X lies along the layer's a, and Y along its b.", "The layer's values leave out spin–orbit coupling.", "The shortest contact between the crystal's layers is H–O.", "The layer was relaxed with about 14 Å of vacuum between its images, keeping its symmetry, and wasn't tested for distortions or unstable vibrations. Its cell is converged to about 0.3% by its stress, with any steps made between relaxations in fixed cells.", "The space group and the ground state are the bulk crystal's, as are the sizes of the errors in the later notes, though their warnings about the method hold for the layer too.", "The remaining notes are on the crystal's structure and ground state.", "The gap in r²SCAN+rVV10 is typically 20 to 30% too narrow, by our tests."], "caution": "Some of these results are doubtful; see the notes after them.", "values": {"exfoliation_energy_meV_per_Å2": 20.2, "exfoliation_energy_meV_per_atom": 31, "exfoliation_energy_without_relaxing_the_layer_meV_per_Å2": 36.3, "layer_band_gap_eV": 4.92, "layer_gap_is_direct": null, "layer_least_direct_gap_eV": 4.97, "layer_least_direct_gap_at": "Γ", "layer_band_gap_hse06_eV": 6.36, "layer_ionisation_energy_eV": 6.68, "layer_electron_affinity_eV": 1.75, "layer_magnetic_order": "none", "layer_thickness_between_outermost_nuclei_Å": 6.58, "layer_strain_when_freed_percent": {"least": -8.8, "greatest": 4.0}, "layer_spacing_in_the_crystal_Å": 5.72, "shortest_contact_between_layers_Å": 1.85}, "structure": {"free_layer": {"layer_group_in_its_standard_setting": "p2/b11", "cell": {"a": 6.887, "b": 13.683, "gamma": 90.0}, "columns": ["element", "x", "y", "height_Å"], "atoms": [["Ca", 0.0989, 0.25, 0.0], ["Ca", 0.9011, 0.75, 0.0], ["Zn", 0.5, 0.0, 0.0], ["Zn", 0.5, 0.5, 0.0], ["H", 0.4002, 0.6966, -3.291], ["H", 0.5998, 0.1966, -3.291], ["H", 0.4709, 0.5717, -2.985], ["H", 0.5291, 0.0717, -2.985], ["H", 0.4972, 0.3574, -1.835], ["H", 0.5028, 0.8574, -1.835], ["H", 0.2873, 0.8978, -1.757], ["H", 0.7127, 0.3978, -1.757], ["H", 0.0755, 0.4446, -1.301], ["H", 0.9245, 0.9446, -1.301], ["H", 0.093, 0.9278, -0.303], ["H", 0.9071, 0.4278, -0.303], ["H", 0.093, 0.5722, 0.303], ["H", 0.9071, 0.0722, 0.303], ["H", 0.0755, 0.0554, 1.301], ["H", 0.9245, 0.5554, 1.301], ["H", 0.2873, 0.6022, 1.757], ["H", 0.7127, 0.1022, 1.757], ["H", 0.4972, 0.1426, 1.835], ["H", 0.5028, 0.6426, 1.835], ["H", 0.4709, 0.9283, 2.985], ["H", 0.5291, 0.4283, 2.985], ["H", 0.4002, 0.8034, 3.291], ["H", 0.5998, 0.3034, 3.291], ["C", 0.4299, 0.6415, -2.538], ["C", 0.5701, 0.1415, -2.538], ["C", 0.2537, 0.6263, -1.653], ["C", 0.7463, 0.1263, -1.653], ["C", 0.4039, 0.1748, -1.649], ["C", 0.5961, 0.6748, -1.649], ["C", 0.4039, 0.3252, 1.649], ["C", 0.5961, 0.8252, 1.649], ["C", 0.2537, 0.8737, 1.653], ["C", 0.7463, 0.3737, 1.653], ["C", 0.4299, 0.8585, 2.538], ["C", 0.5701, 0.3585, 2.538], ["O", 0.3362, 0.2592, -1.789], ["O", 0.6638, 0.7592, -1.789], ["O", 0.4237, 0.9165, -1.713], ["O", 0.5763, 0.4165, -1.713], ["O", 0.1279, 0.6907, -1.584], ["O", 0.8721, 0.1907, -1.584], ["O", 0.0255, 0.8979, -1.072], ["O", 0.9745, 0.3979, -1.072], ["O", 0.2499, 0.5469, -0.963], ["O", 0.7501, 0.0469, -0.963], ["O", 0.3396, 0.1167, -0.759], ["O", 0.6604, 0.6167, -0.759], ["O", 0.3396, 0.3833, 0.759], ["O", 0.6604, 0.8833, 0.759], ["O", 0.2499, 0.9531, 0.963], ["O", 0.7501, 0.4531, 0.963], ["O", 0.0255, 0.6021, 1.072], ["O", 0.9745, 0.1021, 1.072], ["O", 0.1279, 0.8093, 1.584], ["O", 0.8721, 0.3093, 1.584], ["O", 0.4237, 0.5835, 1.713], ["O", 0.5763, 0.0835, 1.713], ["O", 0.3362, 0.2408, 1.789], ["O", 0.6638, 0.7408, 1.789]], "relaxed_in": "r²SCAN+rVV10"}, "bulk_crystal": {"cell": {"a": 13.425, "b": 7.555, "c": 12.978, "beta": 120.24}, "sites": [["Ca", "4e", 0, 0.1248, 0.25], ["Zn", "4c", 0.25, 0.25, 0], ["H", "8f", 0.039, 0.192, 0.9738], ["H", "8f", 0.1008, 0.3065, 0.0901], ["H", "8f", 0.1133, 0.3802, 0.6247], ["H", "8f", 0.1485, 0.3299, 0.4512], ["H", "8f", 0.1676, 0.1418, 0.5092], ["H", "8f", 0.2533, 0.3363, 0.7441], ["C", "8f", 0.1267, 0.169, 0.7396], ["C", "8f", 0.1575, 0.4973, 0.2912], ["C", "8f", 0.1626, 0.3495, 0.7194], ["O", "8f", 0.0715, 0.0696, 0.6512], ["O", "8f", 0.109, 0.2215, 0.4522], ["O", "8f", 0.1028, 0.2749, 0.0182], ["O", "8f", 0.1129, 0.3561, 0.2358], ["O", "8f", 0.1525, 0.1168, 0.8436], ["O", "8f", 0.2009, 0.4877, 0.9032]], "relaxed_in": "r²SCAN+rVV10", "starting_structure": "a measured one from the Crystallography Open Database"}}, "ground_state": {"method": "r²SCAN+rVV10", "program": "dft", "energy_above_hull_meV_per_atom": 69, "magnetic_order": "none"}, "notes_on_the_results": {"notes": ["The layer changes its shape when it's freed, with atoms moving by up to 1.7 Å.", "The layer's gap comes out indirect, with its valence top at X and its conduction bottom at Γ, but by under 0.1 eV, too little for the method to settle.", "In HSE06, by the DFT code, at the same positions and without spin–orbit coupling, the layer's gap is 6.36 eV, direct or nearly so. The crystal's gap in HSE06 is 6.14 eV."]}, "run_times": {"this_property": ["r²SCAN+rVV10 single point, 15 runs (64 atoms): from 13 s (30 k-points) to 24 s (8 k-points, cell with vacuum) on 16 vCPUs (AMD EPYC), summing to 4.4 min.", "r²SCAN+rVV10 relaxation in a fixed cell, 12 runs (64 atoms): from 28 s (6 k-points, cell with vacuum, 7 steps) to 70 s (30 k-points, 13 steps) on 16 vCPUs (AMD EPYC), summing to 9.2 min.", "r²SCAN+rVV10 single point with band energies, 2 runs (64 atoms, 8 k-points, cell with vacuum): 48 s (bands at 24 k-points) and 76 s (bands at 48 k-points) on 16 vCPUs (AMD EPYC).", "HSE06 single point with band energies (64 atoms, 4 k-points, bands at 2 k-points, cell with vacuum): 56 s on 32 vCPUs (AMD EPYC).", "HSE06 single point with band energies (64 atoms, 12 k-points, bands at 3 k-points): 39 s on 16 vCPUs (AMD EPYC).", "Together these used 4.8 vCPU-hours."]}}